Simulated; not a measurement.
{"formula": "LaIr2Si", "space_group": "I4_1/amd", "property": "electric field gradients and quadrupole couplings", "method": {"name": "r²SCAN", "program": "dft", "known_error": "These runs use's own PAW data, which differ from the ground state's."}, "notes": ["The gradients are for atoms at rest. Vzz is the tensor's principal value of largest size. A coupling is the size of eQVzz/h, for the isotope's tabulated quadrupole moment Q (Stone, IAEA, INDC(NDS)-0833, 2021). A site's number counts its element's sites in the structure's order.", "Spin–orbit coupling is left out, which can move the gradients at and beside Ir. In our tests it moved some heavy elements' by next to nothing, and Bi's in Bi₂Se₃ by over half."], "caution": "Some of these results are doubtful; see the notes after them.", "structure": {"origin_choice": 2, "cell": {"a": 4.142, "c": 35.39}, "sites": [["La", "8e", 0, 0.25, 0.0496], ["Ir", "4a", 0, 0.75, 0.125], ["Ir", "4b", 0, 0.25, 0.375], ["Ir", "8e", 0, 0.25, 0.228], ["Si", "8e", 0, 0.25, 0.1605]], "relaxed_in": "r²SCAN", "starting_structure": "a calculated one, made by putting other elements into a structure from the Materials Project or the Crystallography Open Database and relaxing it with the learned potential PET-OMat"}, "values": {"sites": {"La": {"Vzz_1e21_V_per_m2": -5.26, "asymmetry": 0.28, "isotope": "139La", "quadrupole_coupling_size_MHz": 26.2, "highest_NQR_line_MHz": 5.57}, "Ir1": {"Vzz_1e21_V_per_m2": 13.1, "asymmetry": 0.0, "Vzz_axis": "along c", "isotope": "191Ir", "quadrupole_coupling_size_MHz": 259, "highest_NQR_line_MHz": 129}, "Ir2": {"Vzz_1e21_V_per_m2": 9.98, "asymmetry": 0.0, "Vzz_axis": "along c", "isotope": "191Ir", "quadrupole_coupling_size_MHz": 197, "highest_NQR_line_MHz": 98.5}, "Ir3": {"Vzz_1e21_V_per_m2": -25.1, "asymmetry": 0.99, "isotope": "191Ir", "quadrupole_coupling_size_MHz": 494, "highest_NQR_line_MHz": 284}, "Si": {"Vzz_1e21_V_per_m2": -2.11, "asymmetry": 0.14}}}, "ground_state": {"method": "r²SCAN", "program": "dft", "energy_above_hull_meV_per_atom": 0, "magnetic_order": "none"}, "notes_on_the_results": {"notes": ["By Löwdin's projections in the DFT code, Ir1's d orbitals hold 8.09 electrons, and dxy + dx²−y² − (dxz + dyz)/2 − dz² is −0.20, with z along the axis of Vzz; Ir2's d orbitals hold 8.09 electrons, and dxy + dx²−y² − (dxz + dyz)/2 − dz² is −0.21, with z along the axis of Vzz; Ir3's d orbitals hold 8.11 electrons, and dxy + dx²−y² − (dxz + dyz)/2 − dz² is +0.19, with z along the axis of Vzz. These counts move charge from anions to cations, so they compare only between sites with like neighbours, and to about 0.03 electron. A positive imbalance makes Vzz more positive, but uneven p orbitals, which aren't counted, often outweigh it.", "The gradient at Ir1, Ir2 and Ir3 is less sure than the known error says.", "At La and Si, a coarser mesh of k-points may change the gradient by up to a quarter, or by 0.04 × 10²¹ V/m² where it is small.", "Where the asymmetry is near 1, Vzz's sign and axis say little."]}, "run_times": {"this_property": ["r²SCAN single point with electric field gradients (16 atoms, 675 k-points): 2.6 min on 4 vCPUs (Intel Xeon).", "r²SCAN single point with electric field gradients on a coarser k-mesh as a check (16 atoms, 288 k-points): 28 s on 4 vCPUs (Intel Xeon).", "r²SCAN single point (16 atoms, 288 k-points): 52 s on 4 vCPUs (Intel Xeon).", "Together these used 16 vCPU-minutes."]}}